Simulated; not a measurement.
{"formula": "ZnSnSbAs", "space_group": "Cc", "property": "point defect", "of": {"defect": "C on Sb's site"}, "method": {"name": "HSE06 supercell at one k-point, with the atoms held where r²SCAN+rVV10 left them after a search in PBEsol, and corrected for its size", "program": "VASP 6.6.1, with our DFT code for the band gap and the permittivities, and pydefect 0.10.1 for the correction"}, "notes": ["Charges from +1 to −1 were calculated, in a supercell of 48 atoms whose images lie 11.3 Å apart. There, at one mean-value k-point, away from Γ, VASP relaxed seven defect structures with PBEsol, and then, with r²SCAN+rVV10, the best at each charge that the defect held. A relaxation stops, often at its first step in the second functional, once it is predicted to gain under 4 meV more in the first or 8 meV in the second, and that gain is counted. One that runs out of steps may have up to 50 meV left. The size correction (after Kumagai and Oba) uses a static permittivity of 14.4 to 17.0 by axis, from our DFT code's perturbation theory with r²SCAN. That functional gives this crystal a direct gap of only 0.19 eV, so the permittivity is a rough one, from a coarse k-mesh that avoids the points of high symmetry.", "Only the nearest neighbours are listed, so longer bonds may be left out.", "A shallow level's depth isn't the hybrid's own, since the model takes its mass and permittivity from the study in r²SCAN.", "The remaining notes are on the crystal's structure and ground state.", "The ground state's two gaps alone don't show whether spin–orbit coupling has inverted the bands.", "With spin–orbit coupling a gap in r²SCAN+rVV10 is usually too narrow, unless the bands are inverted, so it needn't be nearer the real one than the gap without."], "caution": "Some of these results are doubtful; see the notes after them.", "values": {"host_band_gap_eV": 0.51, "stable_charges": [0, -1], "transition_levels": [{"charges": "0/-1", "above_valence_band_eV": 0.01, "below_conduction_band_eV": 0.5, "kind": "shallow acceptor"}]}, "structure": {"cell": {"a": 8.575, "b": 8.574, "c": 7.418, "beta": 125.18}, "sites": [["Zn", "4a", 0, 0.1393, 0], ["Sn", "4a", 0.025, 0.3851, 0.5], ["Sb", "4a", 0.1249, 0.1114, 0.7507], ["As", "4a", 0.1498, 0.3632, 0.2494]], "relaxed_in": "r²SCAN+rVV10", "starting_structure": "a calculated one from the Open Quantum Materials Database"}, "ground_state": {"method": "r²SCAN+rVV10", "program": "our DFT code", "energy_above_hull_meV_per_atom": 12, "magnetic_order": "none"}, "notes_on_the_results": {"notes": ["VASP then ran HSE06 on two of the defect's structures and on the perfect cell, with the atoms held. Those are the states that were stable in r²SCAN or might become so, and the hybrid hasn't tested any other charge. The valence-band top is the perfect cell's highest level, moved by r²SCAN's step from its k-point to the true top, and the gap of 0.5 eV is HSE06's by our DFT code. These values leave out spin–orbit coupling, which narrows the ground state's gap by 0.11 eV.", "As the Fermi level rises through the gap, the defect's charge goes from 0 to −1. (0/−1) is shallow: no deeper state of its hole was found, and a hydrogen-like model with a calculated band mass of 0.27 free-electron masses binds it by roughly 0.015 eV. No positive state was found to be stable in the gap.", "Counting from the valence-band top, the study from r²SCAN+rVV10's energies, in the same gap, has (0/−1) shallow, about 0.015 eV from the valence-band top by a hydrogen-like model.", "At a charge of −1, it has 2 Zn at 2.06 Å and 2 Sn at 2.23 Å, where Sb had 2 Zn at 2.63 Å and 2 Sn at 2.81 Å.", "In HSE06 some of the charge is in a band at a charge of 0, so that state is left out.", "These further numbers aren't settled. A state at a charge of 0 isn't counted, since some of the charge is in a band. If it is counted, then by HSE06's own states, at 0 and −1, (0/−1) lies 0.33 eV inside the valence band. The energy of so spread a hole depends on the cell. At its one k-point, the perfect crystal's highest filled level lies 0.58 eV below the valence-band top, and the hole gains up to 0.10 eV by exchange with itself.", "The remaining notes are on the crystal's structure and ground state.", "In r²SCAN+rVV10, a gap as narrow as this crystal's is often half the real one, or less."], "on_the_method": {"known_error": "Only two deep acceptors' levels were checked, which were 0.06 and 0.13 eV deeper than measured."}}, "run_times": {"this_property": ["Our DFT code, r²SCAN single point, 2 runs (8 atoms): 11 s (45 k-points) and 29 s (180 k-points) on 4 vCPUs (AMD EPYC).", "Our DFT code, r²SCAN single point with band energies (8 atoms, 5×5×5 k-mesh, bands at 194 k-points): 17 s on 16 vCPUs (AMD EPYC).", "Our DFT code, r²SCAN single point with band energies, 2 runs (8 atoms, 5×5×5 k-mesh): 19 s (bands at 5 k-points) and 26 s (bands at 20 k-points) on 4 vCPUs (AMD EPYC).", "Our DFT code, HSE06 single point with band energies, 2 runs (8 atoms, 75 k-points): 2.2 min (bands at 3 k-points) and 3.0 min (bands at 5 k-points) on 16 vCPUs (AMD EPYC).", "Our DFT code, r²SCAN single point with band energies (8 atoms, 75 k-points, bands at 4 k-points): 13 s on 4 vCPUs (AMD EPYC).", "Our DFT code, r²SCAN DFPT permittivity and Born charges with their ground state (8 atoms, 36 k-points): 1.9 min on 16 vCPUs (AMD EPYC).", "Our DFT code, r²SCAN DFPT Γ-point phonons with their ground state (8 atoms, 36 k-points): 28 s on 16 vCPUs (AMD EPYC).", "pydefect, finite-size charge corrections, 7 runs: 2 to 3 s each on 4 vCPUs (AMD EPYC), summing to 15 s.", "Its runs, timed or not, include those on the perfect crystal, and the semilocal search for the defect's structures."]}}